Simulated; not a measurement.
{"series": "A molecule parts over two of the surface's atoms (the etchant: HF; the surface: aminated monoclinic HfO₂(001), with 3.8 bridging NH₂ and 3.8 bridging OH per nm²; the atoms to which its halves are drawn: Hf and NH₂)", "what_changes": "the proton's relay", "about": "These values are gathered from the members' own records, and the series may have further members that aren't given here. A pair of members is compared in the methods that have both. The methods disagree on it if two put it in opposite orders, each by more than any stated margin, and it's otherwise too close to tell if one is within that margin. Signs are counted likewise. A percentage is null where the mean size is within the margin. Agreement between methods doesn't show that they're right.", "quantities": [{"quantity": "the barrier from the lowest earlier minimum on the surface to the saddle, in eV", "methods_and_checks": ["Plane-wave PAW DFT on slabs in the DFT code, with no zero-point terms. A learned potential proposed the structures, r²SCAN+rVV10 converged them, and any other method is a single point on those. This sort of step hasn't been checked against measurements. Where 17 saddles from the same search were set against experiments, mostly for small molecules on silicon and metals, r²SCAN+rVV10's energy from the gas was off by 0.38 eV on average (70% of their mean size), and too low in 16. RPBE has no dispersion term, so can put a state that dispersion binds, as it does a large adsorbed molecule, far too high. The methods' agreement is therefore also counted without it."], "members": [{"member": "HF", "note": "No path was found."}, {"member": "H₂O", "note": "It counts from an adsorbed form off the path, and 0.15 eV of it in r²SCAN+rVV10 is only the rise from there to the path's start.", "r²SCAN+rVV10": 0.17, "HSE06-D3(BJ)": 0.26, "rev-vdW-DF2": 0.16, "RPBE": 0.13, "ωB97M-V": 0.34}, {"member": "NH₃", "note": "Its own record lists a doubt. It counts from the gas bound at another site. It counts from an adsorbed form off the path, and 0.37 eV of it in r²SCAN+rVV10 is only the rise from there to the path's start.", "r²SCAN+rVV10": 0.45, "HSE06-D3(BJ)": 0.59, "rev-vdW-DF2": 0.42, "RPBE": 0.43, "ωB97M-V": 0.58}, {"member": "none", "note": "A path with no barrier was found."}], "agreement": {"margin": 0.03, "all methods but RPBE": {"on_each_member's_sign": {"agree": 2, "disagree": 0}, "on_each_pair's_order": {"agree": 1, "disagree": 0}}, "all methods": {"on_each_member's_sign": {"agree": 2, "disagree": 0}, "on_each_pair's_order": {"agree": 1, "disagree": 0}}, "HSE06-D3(BJ) against r²SCAN+rVV10": {"on_each_member's_sign": {"agree": 2, "disagree": 0}, "on_each_pair's_order": {"agree": 1, "disagree": 0}, "mean_difference": 0.115, "mean_absolute_difference_as_percent_of_the_mean_size": 37.1, "mean_absolute_difference_in_changes_between_members_as_percent_of_their_mean_size": 17.9}, "rev-vdW-DF2 against r²SCAN+rVV10": {"on_each_member's_sign": {"agree": 2, "disagree": 0}, "on_each_pair's_order": {"agree": 1, "disagree": 0}, "mean_difference": -0.02, "mean_absolute_difference_as_percent_of_the_mean_size": 6.5, "mean_absolute_difference_in_changes_between_members_as_percent_of_their_mean_size": 7.1}, "ωB97M-V against r²SCAN+rVV10": {"on_each_member's_sign": {"agree": 2, "disagree": 0}, "on_each_pair's_order": {"agree": 1, "disagree": 0}, "mean_difference": 0.15, "mean_absolute_difference_as_percent_of_the_mean_size": 48.4, "mean_absolute_difference_in_changes_between_members_as_percent_of_their_mean_size": 14.3}, "RPBE against r²SCAN+rVV10": {"on_each_member's_sign": {"agree": 2, "disagree": 0}, "on_each_pair's_order": {"agree": 1, "disagree": 0}, "mean_difference": -0.03, "mean_absolute_difference_as_percent_of_the_mean_size": 9.7, "mean_absolute_difference_in_changes_between_members_as_percent_of_their_mean_size": 7.1}}}, {"quantity": "the largest rise on the whole way from the reactants to the products, any desorption included, in eV", "methods_and_checks": ["Plane-wave PAW DFT on slabs in the DFT code, with no zero-point terms. A learned potential proposed the structures, r²SCAN+rVV10 converged them, and any other method is a single point on those. This sort of step hasn't been checked against measurements. Where 17 saddles from the same search were set against experiments, mostly for small molecules on silicon and metals, r²SCAN+rVV10's energy from the gas was off by 0.38 eV on average (70% of their mean size), and too low in 16. RPBE has no dispersion term, so can put a state that dispersion binds, as it does a large adsorbed molecule, far too high. The methods' agreement is therefore also counted without it."], "members": [{"member": "HF", "note": "No path was found."}, {"member": "H₂O", "note": "It includes the relay's own desorption. In r²SCAN+rVV10 its surface after the step lies 0.80 eV above the lowest product found, so a better way to the gas may need up to that much less.", "r²SCAN+rVV10": 1.87, "HSE06-D3(BJ)": 1.76, "rev-vdW-DF2": 1.62, "RPBE": 0.57, "ωB97M-V": 1.85}, {"member": "NH₃", "note": "Its own record lists a doubt. It includes the relay's own desorption. In r²SCAN+rVV10 its surface after the step lies 0.80 eV above the lowest product found, so a better way to the gas may need up to that much less.", "r²SCAN+rVV10": 1.7, "HSE06-D3(BJ)": 1.63, "rev-vdW-DF2": 1.47, "RPBE": 0.44, "ωB97M-V": 1.7}, {"member": "none", "note": "A path with no barrier was found. The rise from the adsorbed complex is unknown."}], "agreement": {"margin": 0.03, "all methods but RPBE": {"on_each_member's_sign": {"agree": 2, "disagree": 0}, "on_each_pair's_order": {"agree": 1, "disagree": 0}}, "all methods": {"on_each_member's_sign": {"agree": 2, "disagree": 0}, "on_each_pair's_order": {"agree": 1, "disagree": 0}}, "HSE06-D3(BJ) against r²SCAN+rVV10": {"on_each_member's_sign": {"agree": 2, "disagree": 0}, "on_each_pair's_order": {"agree": 1, "disagree": 0}, "mean_difference": -0.09, "mean_absolute_difference_as_percent_of_the_mean_size": 5.0, "mean_absolute_difference_in_changes_between_members_as_percent_of_their_mean_size": 23.5}, "rev-vdW-DF2 against r²SCAN+rVV10": {"on_each_member's_sign": {"agree": 2, "disagree": 0}, "on_each_pair's_order": {"agree": 1, "disagree": 0}, "mean_difference": -0.24, "mean_absolute_difference_as_percent_of_the_mean_size": 13.4, "mean_absolute_difference_in_changes_between_members_as_percent_of_their_mean_size": 11.8}, "ωB97M-V against r²SCAN+rVV10": {"on_each_member's_sign": {"agree": 2, "disagree": 0}, "on_each_pair's_order": {"agree": 1, "disagree": 0}, "mean_difference": -0.01, "mean_absolute_difference_as_percent_of_the_mean_size": 0.6, "mean_absolute_difference_in_changes_between_members_as_percent_of_their_mean_size": 11.8}, "RPBE against r²SCAN+rVV10": {"on_each_member's_sign": {"agree": 2, "disagree": 0}, "on_each_pair's_order": {"agree": 1, "disagree": 0}, "mean_difference": -1.28, "mean_absolute_difference_as_percent_of_the_mean_size": 71.7, "mean_absolute_difference_in_changes_between_members_as_percent_of_their_mean_size": 23.5}}}, {"quantity": "the saddle's energy from the gas, in eV", "methods_and_checks": ["Plane-wave PAW DFT on slabs in the DFT code, with no zero-point terms. A learned potential proposed the structures, r²SCAN+rVV10 converged them, and any other method is a single point on those. This sort of step hasn't been checked against measurements. Where 17 saddles from the same search were set against experiments, mostly for small molecules on silicon and metals, r²SCAN+rVV10's energy from the gas was off by 0.38 eV on average (70% of their mean size), and too low in 16. RPBE has no dispersion term, so can put a state that dispersion binds, as it does a large adsorbed molecule, far too high. The methods' agreement is therefore also counted without it."], "members": [{"member": "HF", "note": "No path was found."}, {"member": "H₂O", "r²SCAN+rVV10": -1.15, "HSE06-D3(BJ)": -0.91, "rev-vdW-DF2": -0.94, "RPBE": -0.16, "ωB97M-V": -0.9}, {"member": "NH₃", "note": "Its own record lists a doubt.", "r²SCAN+rVV10": -1.39, "HSE06-D3(BJ)": -1.16, "rev-vdW-DF2": -1.18, "RPBE": -0.3, "ωB97M-V": -1.16}, {"member": "none", "note": "A path with no barrier was found."}], "agreement": {"margin": 0.03, "all methods but RPBE": {"on_each_member's_sign": {"agree": 2, "disagree": 0}, "on_each_pair's_order": {"agree": 1, "disagree": 0}}, "all methods": {"on_each_member's_sign": {"agree": 2, "disagree": 0}, "on_each_pair's_order": {"agree": 1, "disagree": 0}}, "HSE06-D3(BJ) against r²SCAN+rVV10": {"on_each_member's_sign": {"agree": 2, "disagree": 0}, "on_each_pair's_order": {"agree": 1, "disagree": 0}, "mean_difference": 0.235, "mean_absolute_difference_as_percent_of_the_mean_size": 18.5, "mean_absolute_difference_in_changes_between_members_as_percent_of_their_mean_size": 4.2}, "rev-vdW-DF2 against r²SCAN+rVV10": {"on_each_member's_sign": {"agree": 2, "disagree": 0}, "on_each_pair's_order": {"agree": 1, "disagree": 0}, "mean_difference": 0.21, "mean_absolute_difference_as_percent_of_the_mean_size": 16.5, "mean_absolute_difference_in_changes_between_members_as_percent_of_their_mean_size": 0.0}, "ωB97M-V against r²SCAN+rVV10": {"on_each_member's_sign": {"agree": 2, "disagree": 0}, "on_each_pair's_order": {"agree": 1, "disagree": 0}, "mean_difference": 0.24, "mean_absolute_difference_as_percent_of_the_mean_size": 18.9, "mean_absolute_difference_in_changes_between_members_as_percent_of_their_mean_size": 8.3}, "RPBE against r²SCAN+rVV10": {"on_each_member's_sign": {"agree": 2, "disagree": 0}, "on_each_pair's_order": {"agree": 1, "disagree": 0}, "mean_difference": 1.04, "mean_absolute_difference_as_percent_of_the_mean_size": 81.9, "mean_absolute_difference_in_changes_between_members_as_percent_of_their_mean_size": 41.7}}}, {"quantity": "the reaction energy, in eV", "methods_and_checks": ["Plane-wave PAW DFT on slabs in the DFT code, with no zero-point terms. A learned potential proposed the structures, r²SCAN+rVV10 converged them, and any other method is a single point on those. This sort of step hasn't been checked against measurements. Where 17 saddles from the same search were set against experiments, mostly for small molecules on silicon and metals, r²SCAN+rVV10's energy from the gas was off by 0.38 eV on average (70% of their mean size), and too low in 16. RPBE has no dispersion term, so can put a state that dispersion binds, as it does a large adsorbed molecule, far too high. The methods' agreement is therefore also counted without it. A relay comes back unchanged, so it can't change this energy. Any differences here only show which forms of the surface and the product each case's search found."], "members": [{"member": "HF", "note": "It's to the lowest product found. The first search's product gives -0.30 eV in r²SCAN+rVV10.", "r²SCAN+rVV10": -1.1, "HSE06-D3(BJ)": -0.94, "rev-vdW-DF2": -1.03, "RPBE": -1.26, "ωB97M-V": -1.06}, {"member": "H₂O", "note": "It's to the lowest product found. The path's own is -0.30 eV in r²SCAN+rVV10.", "r²SCAN+rVV10": -1.1, "HSE06-D3(BJ)": -0.94, "rev-vdW-DF2": -1.03, "RPBE": -1.26, "ωB97M-V": -1.06}, {"member": "NH₃", "note": "Its own record lists a doubt. It's to the lowest product found. The path's own is -0.30 eV in r²SCAN+rVV10.", "r²SCAN+rVV10": -1.1, "HSE06-D3(BJ)": -0.94, "rev-vdW-DF2": -1.03, "RPBE": -1.26, "ωB97M-V": -1.06}, {"member": "none", "note": "It's to the lowest product found. The path's own is -0.30 eV in r²SCAN+rVV10.", "r²SCAN+rVV10": -1.1, "HSE06-D3(BJ)": -0.94, "rev-vdW-DF2": -1.03, "RPBE": -1.26, "ωB97M-V": -1.06}], "agreement": {"margin": 0.03, "all methods but RPBE": {"on_each_member's_sign": {"agree": 4, "disagree": 0}, "on_each_pair's_order": {"agree": 0, "disagree": 0, "too_close_to_tell": 6}}, "all methods": {"on_each_member's_sign": {"agree": 4, "disagree": 0}, "on_each_pair's_order": {"agree": 0, "disagree": 0, "too_close_to_tell": 6}}, "HSE06-D3(BJ) against r²SCAN+rVV10": {"on_each_member's_sign": {"agree": 4, "disagree": 0}, "on_each_pair's_order": {"agree": 0, "disagree": 0, "too_close_to_tell": 6}, "mean_difference": 0.16, "mean_absolute_difference_as_percent_of_the_mean_size": 14.5, "mean_absolute_difference_in_changes_between_members_as_percent_of_their_mean_size": null}, "rev-vdW-DF2 against r²SCAN+rVV10": {"on_each_member's_sign": {"agree": 4, "disagree": 0}, "on_each_pair's_order": {"agree": 0, "disagree": 0, "too_close_to_tell": 6}, "mean_difference": 0.07, "mean_absolute_difference_as_percent_of_the_mean_size": 6.4, "mean_absolute_difference_in_changes_between_members_as_percent_of_their_mean_size": null}, "ωB97M-V against r²SCAN+rVV10": {"on_each_member's_sign": {"agree": 4, "disagree": 0}, "on_each_pair's_order": {"agree": 0, "disagree": 0, "too_close_to_tell": 6}, "mean_difference": 0.04, "mean_absolute_difference_as_percent_of_the_mean_size": 3.6, "mean_absolute_difference_in_changes_between_members_as_percent_of_their_mean_size": null}, "RPBE against r²SCAN+rVV10": {"on_each_member's_sign": {"agree": 4, "disagree": 0}, "on_each_pair's_order": {"agree": 0, "disagree": 0, "too_close_to_tell": 6}, "mean_difference": -0.16, "mean_absolute_difference_as_percent_of_the_mean_size": 14.5, "mean_absolute_difference_in_changes_between_members_as_percent_of_their_mean_size": null}}}, {"quantity": "the adsorption energy, in eV", "methods_and_checks": ["Plane-wave PAW DFT on slabs in the DFT code, with no zero-point terms. A learned potential proposed the structures, r²SCAN+rVV10 converged them, and any other method is a single point on those. This sort of step hasn't been checked against measurements. Where 17 saddles from the same search were set against experiments, mostly for small molecules on silicon and metals, r²SCAN+rVV10's energy from the gas was off by 0.38 eV on average (70% of their mean size), and too low in 16. RPBE has no dispersion term, so can put a state that dispersion binds, as it does a large adsorbed molecule, far too high. The methods' agreement is therefore also counted without it."], "members": [{"member": "H₂O", "r²SCAN+rVV10": -1.32, "HSE06-D3(BJ)": -1.17, "rev-vdW-DF2": -1.1, "RPBE": -0.29, "ωB97M-V": -1.24}, {"member": "NH₃", "note": "Its own record lists a doubt.", "r²SCAN+rVV10": -1.84, "HSE06-D3(BJ)": -1.75, "rev-vdW-DF2": -1.61, "RPBE": -0.72, "ωB97M-V": -1.75}, {"member": "none", "r²SCAN+rVV10": -0.47, "HSE06-D3(BJ)": -0.33, "rev-vdW-DF2": -0.33, "RPBE": 0.08, "ωB97M-V": -0.37}], "agreement": {"margin": 0.03, "all methods but RPBE": {"on_each_member's_sign": {"agree": 3, "disagree": 0}, "on_each_pair's_order": {"agree": 3, "disagree": 0}}, "all methods": {"on_each_member's_sign": {"agree": 2, "disagree": 1}, "on_each_pair's_order": {"agree": 3, "disagree": 0}}, "HSE06-D3(BJ) against r²SCAN+rVV10": {"on_each_member's_sign": {"agree": 3, "disagree": 0}, "on_each_pair's_order": {"agree": 3, "disagree": 0}, "mean_difference": 0.127, "mean_absolute_difference_as_percent_of_the_mean_size": 10.5, "mean_absolute_difference_in_changes_between_members_as_percent_of_their_mean_size": 4.4}, "rev-vdW-DF2 against r²SCAN+rVV10": {"on_each_member's_sign": {"agree": 3, "disagree": 0}, "on_each_pair's_order": {"agree": 3, "disagree": 0}, "mean_difference": 0.197, "mean_absolute_difference_as_percent_of_the_mean_size": 16.3, "mean_absolute_difference_in_changes_between_members_as_percent_of_their_mean_size": 6.6}, "ωB97M-V against r²SCAN+rVV10": {"on_each_member's_sign": {"agree": 3, "disagree": 0}, "on_each_pair's_order": {"agree": 3, "disagree": 0}, "mean_difference": 0.09, "mean_absolute_difference_as_percent_of_the_mean_size": 7.4, "mean_absolute_difference_in_changes_between_members_as_percent_of_their_mean_size": 1.5}, "RPBE against r²SCAN+rVV10": {"on_each_member's_sign": {"agree": 2, "disagree": 1}, "on_each_pair's_order": {"agree": 3, "disagree": 0}, "mean_difference": 0.9, "mean_absolute_difference_as_percent_of_the_mean_size": 74.4, "mean_absolute_difference_in_changes_between_members_as_percent_of_their_mean_size": 41.6}}}]}